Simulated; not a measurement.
{"formula": "PbTiO3", "space_group": "C2/m", "property": "one free layer's structure and bands, and the energy to peel it off the crystal", "method": {"name": "r²SCAN+rVV10, with HSE06 for the gap that is marked so", "program": "dft", "known_error": "In our tests its exfoliation energies lay within the wide scatter of measurements for three crystals and 35% under the one measurement for a fourth, the gaps of 11 monolayers were on average a fifth narrower than tunnelling spectra give on a substrate (which itself narrows them), and the ionisation energies of three dichalcogenides were within 0.15 eV of the usual values on a substrate, so that with the narrow gaps their affinities came out 0.4 to 0.6 eV too large, while wide-gap BN's ionisation energy was 1.5 eV too small. Those tests were all without HSE06."}, "notes": ["Here k is in the reciprocal vectors of the layer's cell.", "The layer's other figures leave out spin–orbit coupling.", "The layer was relaxed with about 14 Å of vacuum between its images, keeping its symmetry, and wasn't tested for distortions or unstable vibrations. Its cell is converged to about 0.3% by its stress, with any steps made between relaxations in fixed cells.", "The space group and the ground state are the bulk crystal's, as are the sizes of the errors in the later notes, though their warnings about the method hold for the layer too.", "The remaining notes are on the crystal's structure and ground state.", "The gap in r²SCAN+rVV10 is typically 20 to 30% too narrow, by our tests.", "With spin–orbit coupling a gap in r²SCAN+rVV10 is usually too narrow, so it needn't be nearer the real one than the gap without."], "caution": "Some of these results are doubtful; see the notes after them.", "structure": {"free_layer": {"layer_group_in_its_standard_setting": "c2/m11", "cell": {"a": 3.425, "b": 7.778, "gamma": 102.72}, "columns": ["element", "x", "y", "height_Å"], "atoms": [["Pb", 0.99, 0.98, -2.304], ["Pb", 0.01, 0.02, 2.304], ["Ti", 0.6631, 0.3262, -0.14], ["Ti", 0.3369, 0.6738, 0.14], ["O", 0.3947, 0.7893, -1.41], ["O", 0.5739, 0.1478, -1.397], ["O", 0.2055, 0.411, -0.591], ["O", 0.7945, 0.589, 0.591], ["O", 0.4261, 0.8522, 1.397], ["O", 0.6053, 0.2107, 1.41]], "relaxed_in": "r²SCAN+rVV10"}, "bulk_crystal": {"cell": {"a": 13.929, "b": 3.514, "c": 6.817, "beta": 113.31}, "sites": [["Pb", "4i", 0.1072, 0, 0.308], ["Ti", "4i", 0.3415, 0, 0.1669], ["O", "4i", 0.1814, 0, 0.9575], ["O", "4i", 0.3224, 0, 0.4108], ["O", "4i", 0.4804, 0, 0.2355]], "relaxed_in": "r²SCAN+rVV10", "starting_structure": "a calculated one from the Alexandria database"}}, "values": {"exfoliation_energy_meV_per_Å2": 39.9, "exfoliation_energy_meV_per_atom": 106, "exfoliation_energy_without_relaxing_the_layer_meV_per_Å2": 50.7, "layer_band_gap_eV": 3.39, "layer_gap_is_direct": null, "layer_least_direct_gap_eV": 3.41, "layer_least_direct_gap_at": "k = (0, 0.5)", "layer_band_gap_hse06_eV": 4.0, "layer_band_gap_with_spin_orbit_eV": 3.19, "layer_ionisation_energy_eV": 5.6, "layer_electron_affinity_eV": 2.22, "layer_magnetic_order": "none", "layer_thickness_between_outermost_nuclei_Å": 4.61, "layer_strain_when_freed_percent": {"least": -2.6, "greatest": 0.1}, "layer_spacing_in_the_crystal_Å": 5.75, "shortest_contact_between_layers_Å": 2.8}, "ground_state": {"method": "r²SCAN+rVV10", "program": "dft", "energy_above_hull_meV_per_atom": 127, "magnetic_order": "none"}, "notes_on_the_results": {"notes": ["The layer's gap comes out indirect, with its valence top at k = (0, 0.5) and its conduction bottom at Γ, but by under 0.1 eV, too little for the method to settle.", "In HSE06, by the DFT code, at the same positions and without spin–orbit coupling, the layer's gap is 4.00 eV, indirect by 0.32 eV. The crystal's gap in HSE06 is 3.45 eV.", "In the DFT code's r²SCAN+rVV10, the layer's gap is 3.19 eV with spin–orbit coupling and 3.39 eV without.", "The shortest contact between the crystal's layers is Pb–O, which may be partly a chemical bond, unlike those in the van der Waals crystals of our tests.", "The remaining notes are on the crystal's structure and ground state.", "The crystal lies 127 meV per atom above another structure of this formula, a measured one (COD 2107521) in space group P4mm."]}, "run_times": {"this_property": ["r²SCAN+rVV10 single point, 9 runs (10 atoms): from 12 s (105 k-points) to 16 s (21 k-points, cell with vacuum) on 4 vCPUs (AMD EPYC), summing to 2.1 min.", "r²SCAN+rVV10 relaxation in a fixed cell, 5 runs (10 atoms, 21 k-points, cell with vacuum): from 6 s (5 steps) to 12 s (8 steps) on 16 vCPUs (AMD EPYC), summing to 48 s.", "r²SCAN+rVV10 single point with band energies, 4 runs (10 atoms): from 8 s (20 k-points, bands at 38 k-points) to 12 s (21 k-points, bands at 63 k-points, cell with vacuum) on 16 vCPUs (AMD EPYC), summing to 40 s.", "HSE06 single point with band energies, 2 runs (10 atoms, bands at 4 k-points): 14 s (80 k-points) and 19 s (12 k-points, cell with vacuum) on 16 vCPUs (AMD EPYC).", "r²SCAN+rVV10+SOC single point with band energies, 2 runs (10 atoms, 24 k-points, cell with vacuum): 13 s (bands at 11 k-points) and 22 s (with a search for the band edges over many further k-points) on 16 vCPUs (AMD EPYC).", "Together these used 50 vCPU-minutes."]}}